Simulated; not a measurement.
{"formula": "KLiO", "space_group": "Pnma", "property": "Bader charges", "method": {"name": "r²SCAN, with Bader's analysis of the density", "program": "our DFT code", "known_error": "In our tests on over 100 crystals, our DFT code's and VASP's mean charges of an element differed by 0.01 e in the median, and by about 0.3 e at most, in perchlorates, where our DFT code's match a calculation with all the electrons."}, "notes": ["A Bader charge is not an oxidation state: in a salt it's usually smaller, and in an alloy it also counts how the atoms share the space.", "Our own script averages the atoms' charges, and gives any maximum of the density on a bond between two like atoms of a non-metal or metalloid to those atoms.", "The remaining notes are on the crystal's structure and ground state.", "The gap in r²SCAN is typically 20 to 30% too narrow, by our tests."], "values": {"mean_charges_e": {"K": 0.78, "Li": 0.86, "O": -1.64}, "mean_basin_volumes_Å3": {"K": 19.9, "Li": 3.3, "O": 21.6}}, "structure": {"cell": {"a": 6.255, "b": 3.433, "c": 8.334}, "sites": [["K", "4c", -0.0001, 0.25, 0.1798], ["Li", "4c", 0.3917, 0.25, 0.9972], ["O", "4c", 0.1932, 0.25, 0.5563]], "relaxed_in": "r²SCAN", "starting_structure": "a calculated one from the Open Quantum Materials Database"}, "ground_state": {"method": "r²SCAN", "program": "our DFT code", "energy_above_hull_meV_per_atom": 11, "magnetic_order": "none"}, "run_times": {"this_property": ["Our DFT code, r²SCAN single point with Bader charges (12 atoms, 216 k-points): 19 s on 4 vCPUs (Intel Xeon)."]}}